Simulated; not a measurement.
{"material": "Ruddlesden–Popper Sr₅Ti₄O₁₃, as a (001) film clamped to the lattice of LaNiO₃", "wanted": "its permittivity, soft modes and gap, as a capacitor's dielectric", "series": ["Ruddlesden–Popper Srₙ₊₁TiₙO₃ₙ₊₁, as a (001) film clamped to the lattice of LaNiO₃: n changes", "Ruddlesden–Popper Sr₅Ti₄O₁₃, as a (001) film clamped to the lattice of an electrode: the electrode changes"], "method": "Plane-wave PAW DFT in VASP 6.6.1 (a patched build, r10), at 0 K and without spin, in a neutral periodic cell, Sr₁₀Ti₈O₂₆. It has a cutoff of 600 eV, mostly the GW potentials, a correction for Pulay stress, and 16 k-points, moved a quarter of a step off Γ. The learned potential PET-MAD searched for distortions from 33 shaken starts, and PBEsol relaxed its lowest minimum. Each functional relaxed the atoms and the lattice itself, and went on downhill wherever a vibration at Γ was unstable, alone or with a strain, whose stiffness was taken from the learned potential. So only distortions with this cell's period were tried. The film is a bulk cell with no surfaces, which can stretch and shear out of its plane. Its strain is counted from the stress-free cell's lattice in the same functional, made tetragonal at its own volume, and is positive in tension. The electrode gives only its lattice, which is relaxed in that functional without spin. The misfit is between the two crystals' lattices, each averaged to its ideal phase's symmetry. Force constants are by central differences: along all 129 directions in PBEsol, and along the soft and polar ones (21 in r²SCAN+rVV10 and 21 in the LDA) in the others, with PBEsol's between the rest. Optical permittivities and Born charges are by perturbation theory, which VASP doesn't have for meta-GGAs. So each permittivity that is labelled r²SCAN+rVV10 has that functional's structure and forces, but PBEsol's optical part and Born charges on that structure. For fields of 1 MV/cm, the atoms are relaxed at fixed strain under the field's forces on their zero-field Born charges, with the symmetry that the field leaves. Gaps are on a finer mesh through Γ. A hybrid's is for the r²SCAN+rVV10 structure, as PBEsol's gap there plus the hybrid's change from it on a coarse mesh. The dielectric-dependent hybrid is PBE0 with its share of exact exchange set to 1 over PBEsol's mean optical permittivity there.", "definitions": "Permittivities are relative and at fixed strain, for one domain with classical ions at 0 K, and have no part from moving walls, hopping defects or carriers. a, b and c are the conventional axes of the ideal Ruddlesden–Popper structure, as this cell deforms them. Where it shears them, values along a, b and c are along the three perpendicular directions that lie nearest to them. A mean is a third of the trace. A numerical range is for every force constant being 0.1 eV/Å² stiffer or softer, and a permittivity is given as over a value where a direction that carries a dipole is too flat to resolve. The permittivity between two fields is the change in electric displacement over the change in field, each applied to the relaxed cell. An axis's soft mode is the lowest transverse vibration that gives at least a tenth of the ions' permittivity along it, or else the one that gives most. Where several give about a tenth, a slight change in the forces can change which that is. Even with no strain, a film's plane can split equal vibrations, and so their share. A negative frequency is an imaginary one. A polar distortion is one that allows a polarisation which the ions on their ideal sites wouldn't, and may be only a dopant's off-centring. Shifts are from the nearest ideal sites, less the anions' mean shift. Their polarisation has no part from the electrons, and includes that of the atoms that move around a dopant or vacancy, which isn't ferroelectricity. Space groups hold within 0.012 Å, and coordinations are Hoppe's effective ones. A cell's framework is the bonds of the cations on Ti's sites, up to 1.3 times each one's mean length. The cell counts as its phase while it keeps most of the ideal framework's bonds, gains few others, and keeps roughly its shape, so it may be tilted, distorted, or rebuilt around a dopant.", "known_errors": ["Against measurements, where the first method is judged by marks that were set beforehand. In these checks alone, a cell with any polar distortion counts as having a 1/ε of 0, since none of the measured crystals is ferroelectric.", "1/ε of titanates and KTaO₃ at room temperature, in r²SCAN+rVV10, PBEsol and the LDA: 5 values are off by a mean 46%, 61% and 32%, or with signs −43%, −61% and −12% (mark 20%). That misses. Scored again afterwards, with each polar cell's own permittivity: 5 values are off by a mean 36%, 42% and 32%, or with signs −33%, −41% and −12%.", "1/ε of rutile, titanates and BaZrO₃ under 50 K, in r²SCAN+rVV10, PBEsol and the LDA: 6 values are off by a mean 32%, 49% and 31%, or with signs −27%, −49% and −2.7% (mark 20%). That misses.", "1/ε between undoped oxides or their axes, in r²SCAN+rVV10, PBEsol and the LDA: 20 changes are off by 23%, 24% and 26% of their mean size (mark 50%); the sign is right in 20, 20 and 20 of 20 (mark 80%). That passes. Scored again afterwards, with each polar cell's own permittivity: 20 changes are off by 24%, 26% and 26% of their mean size; the sign is right in 20, 19 and 20 of 20.", "Whether a crystal, alloy or strained film is ferroelectric when cold, in r²SCAN+rVV10, PBEsol and the LDA: it's right in 17, 15 and 17 of 19 (mark 80%). That passes.", "Anatase's soft mode under strain, with no measurement on strained rutile, in r²SCAN+rVV10, PBEsol and the LDA: 3 changes are off by 113%, 121% and 62% of their mean size (mark 50%); the sign is right in 3, 3 and 3 of 3 (mark 100%). That misses.", "SrTiO₃'s permittivity between ±1 MV/cm at room temperature, from a fit that is probably extrapolated, and which of two directions in rutile a field lowers more, in r²SCAN+rVV10, PBEsol and the LDA: 1 value is off by 39%, 54% and 17%, or with signs 39%, 54% and 17% (mark 30%); the sign is right in 1, 1 and 1 of 1 (mark 100%). That misses.", "Undoped oxides' soft modes at room temperature, in r²SCAN+rVV10, PBEsol and the LDA: 11 values are off by a mean 17%, 27% and 15%, or with signs −14%, −27% and −9% (mark 15%). That misses.", "Lattice constants from rutile to RuO₂, IrO₂ and SnO₂, in r²SCAN+rVV10, PBEsol and the LDA: 6 changes are off by 10%, 17% and 16% of their mean size (mark 20%); the sign is right in 6, 6 and 6 of 6 (mark 100%). That passes.", "Undoped oxides' lattice constants at room temperature, in r²SCAN+rVV10, PBEsol and the LDA: 12 values are off by a mean 0.2%, 0.3% and 1.2%, or with signs −0.2%, −0.3% and −1.2% (mark 0.5%). That passes.", "Undoped oxides' optical permittivity, which for the first method is PBEsol's on its structure, in r²SCAN+rVV10, PBEsol and the LDA: 7 values are off by a mean 15%, 16% and 15%, or with signs 15%, 16% and 15% (mark 10%). That misses.", "Undoped oxides' gaps, mostly optical ones, in HSE06, the dielectric-dependent hybrid, r²SCAN+rVV10, PBEsol and the LDA: 18 values are off by a mean 8%, 6%, 29%, 42% and 40%, or with signs −2.6%, 3.0%, −29%, −42% and −40% (mark 10%); 11 changes are off by 38%, 20%, 38%, 48% and 43% of their mean size (mark 50%); the sign is right in 10, 11, 10, 9 and 10 of 11 (mark 80%). That passes.", "A ferroelectric cell's permittivity is that of one frozen domain. So a dopant or strain that makes it more polar can lower it here, and yet raise it at room temperature, by bringing the Curie point nearer. No such permittivity has a check against measurements.", "A finer k-mesh moved a soft mode's force constant by up to 0.1 eV/Å² in rutile, anatase and SrTiO₃, which is about 3% of a permittivity of 100, and 30% of one of 1,000. Equivalent axes can differ by as much. Four cases were repeated whole on finer meshes, which moved their gaps by under 1%.", "In the first 63 repeats in Quantum ESPRESSO, with other potentials, PBEsol's 1/ε differed by a median 3%. Soft crystals differed more: KTaO₃'s permittivity was about 330 here and 2,500 there, and BaO's 109 and 75.", "The learned potential slightly favours polar forms. Of the first 135 cells that were searched again from another seed, two ended lower, by 1 and 4 meV per formula unit. "], "static_permittivity_normal_to_the_film": {"r²SCAN+rVV10": 78.2, "PBEsol": 87.6, "LDA": 66.5}, "static_permittivity_along_a_b_c": {"r²SCAN+rVV10": [82.9, 82.9, 78.2], "PBEsol": [95.2, 95.2, 87.6], "LDA": [73.3, 73.3, 66.5]}, "mean_static_permittivity": {"r²SCAN+rVV10": 81.4, "PBEsol": 92.7, "LDA": 71.0}, "optical_permittivity_along_a_b_c": {"PBEsol on the r²SCAN+rVV10 structure": [5.93, 5.93, 5.59], "PBEsol": [5.92, 5.92, 5.6], "LDA": [5.94, 5.94, 5.62]}, "normal to the film": {"static_permittivity's_numerical_range": {"r²SCAN+rVV10": [75.5, 81.3], "PBEsol": [84.2, 91.4], "LDA": [64.7, 68.5]}, "permittivity_between_fields_of_±1_MV_per_cm": {"r²SCAN+rVV10": 75.9, "PBEsol": 83.8, "LDA": 65.1}, "polarisation_gained_in_each_field_uC_per_cm2": {"r²SCAN+rVV10": [6.64, 6.64], "PBEsol": [7.33, 7.33], "LDA": [5.67, 5.67]}, "energy_stored_in_each_field_J_per_cm3": {"r²SCAN+rVV10": [3.26, 3.26], "PBEsol": [3.56, 3.56], "LDA": [2.78, 2.78]}}, "soft_mode_along_a_b_c_per_cm": {"r²SCAN+rVV10": [139, 139, 145], "PBEsol": [131, 131, 97], "LDA": [143, 143, 105]}, "its_share_of_the_ions'_permittivity": {"r²SCAN+rVV10": [0.17, 0.17, 0.11], "PBEsol": [0.24, 0.24, 0.18], "LDA": [0.14, 0.14, 0.12]}, "the_cell's_lowest_and_highest_optical_vibration_per_cm": {"PBEsol": [64, 858]}, "gap_eV": {"r²SCAN+rVV10": 2.45, "PBEsol": 2.1, "LDA": 2.14, "HSE06": 3.6, "dielectric-dependent hybrid": 3.61}, "dielectric-dependent_hybrid's_share_of_exact_exchange": 0.172, "space_group": {"r²SCAN+rVV10": "Ccce", "PBEsol": "Ccce", "LDA": "Ccce"}, "a_b_c_A": {"r²SCAN+rVV10": [3.806, 3.806, 36.531], "PBEsol": [3.796, 3.796, 36.524], "LDA": [3.759, 3.759, 36.226]}, "angles_deg": {"r²SCAN+rVV10": [90.0, 90.0, 90.0], "PBEsol": [90.0, 90.0, 90.0], "LDA": [90.0, 90.0, 90.0]}, "volume_per_formula_unit_A3": {"r²SCAN+rVV10": 264.55, "PBEsol": 263.09, "LDA": 255.9}, "mean_polar_shift_of_Ti_along_a_b_c_A": {"r²SCAN+rVV10": [0.0, 0.0, 0.0], "PBEsol": [0.0, 0.0, 0.0], "LDA": [0.0, 0.0, 0.0]}, "mean_angle_at_the_anions_that_join_octahedra_deg": {"r²SCAN+rVV10": 171.4, "PBEsol": 169.5, "LDA": 168.6}, "as_a_film": {"normal_along_a_b_c": [0.0, 0.0, 1.0], "electrode's_a_A": {"r²SCAN+rVV10": [3.806], "PBEsol": [3.796], "LDA": [3.759]}, "strain_of_a_that_sets_the_plane_percent": {"r²SCAN+rVV10": [-2.24], "PBEsol": [-2.32], "LDA": [-2.32]}, "mean_stress_in_the_plane_GPa": {"r²SCAN+rVV10": -7.5, "PBEsol": -7.2, "LDA": -7.6}, "energy_over_the_stress-free_cell_meV_per_formula_unit": {"r²SCAN+rVV10": 283.4, "PBEsol": 283.0, "LDA": 294.0}}, "what_explains_them_in_r²SCAN+rVV10": {"by_element": {"Sr": {"mean_bond_A": 2.673, "shortest_bond_A": 2.497, "coordination": 10.1, "largest_shift_A": 0.05, "mean_PBEsol_born_charge_along_a_b_c_e": [2.47, 2.47, 2.66]}, "Ti": {"mean_bond_A": 1.935, "shortest_bond_A": 1.908, "coordination": 5.9, "largest_shift_A": 0.05, "mean_PBEsol_born_charge_along_a_b_c_e": [7.35, 7.35, 6.07]}, "O": {"largest_shift_A": 0.25, "mean_PBEsol_born_charge_along_a_b_c_e": [-3.21, -3.21, -2.89]}}, "framework's_bonds": {"ideal": 48, "lost": 0, "new": 0}, "valence_edge": {"over_the_mean_potential_at_the_oxygen_cores_eV": 122.06, "elements'_shares": {"O": 0.96}}, "conduction_edge": {"over_the_mean_potential_at_the_oxygen_cores_eV": 124.51, "elements'_shares": {"Ti": 0.95}}}, "changes": {"from": "Ruddlesden–Popper Sr₅Ti₄O₁₃, as a (001) film at 0% biaxial strain", "1000 over the static permittivity normal to the film": {"r²SCAN+rVV10": -7.8, "PBEsol": -8.1, "LDA": -7.6, "methods_agree_on_the_sign": "yes"}, "1000 over the mean static permittivity": {"r²SCAN+rVV10": 9.8, "PBEsol": 10.0, "LDA": 9.3, "methods_agree_on_the_sign": "yes"}, "the permittivity between fields of ±1 MV/cm normal to the film": {"r²SCAN+rVV10": 27.7, "PBEsol": 32.9, "LDA": 21.0, "methods_agree_on_the_sign": "yes"}, "the gap, in eV": {"r²SCAN+rVV10": 0.2, "PBEsol": 0.26, "LDA": 0.3, "HSE06": 0.22, "dielectric-dependent hybrid": 0.22, "methods_agree_on_the_sign": "yes"}}, "r²SCAN+rVV10_structure": {"cell_A": [[3.806, 3.806, 0.0], [3.806, -3.806, 0.0], [-1.903, -1.903, -18.265]], "fractional_positions": {"Sr": "0.2137 0.5000 0.4274; 0.1085 0.5000 0.2169; 0.0000 0.5000 0.0000; 0.7137 0.0000 0.4274; 0.2863 0.0000 0.5726; 0.6085 0.0000 0.2169; 0.3915 0.0000 0.7831; 0.5000 0.0000 0.0000; 0.7863 0.5000 0.5726; 0.8915 0.5000 0.7831", "Ti": "0.3363 0.5000 0.6725; 0.4456 0.5000 0.8911; 0.1637 0.0000 0.3275; 0.8363 0.0000 0.6725; 0.0544 0.0000 0.1089; 0.9456 0.0000 0.8911; 0.6637 0.5000 0.3275; 0.5544 0.5000 0.1089", "O": "0.1052 0.2319 0.6741; 0.0689 0.7319 0.6741; 0.1624 0.2832 0.8912; 0.2288 0.7832 0.8912; 0.2821 0.5000 0.5641; 0.3914 0.5000 0.7827; 0.3948 0.2681 0.3259; 0.6052 0.2681 0.6741; 0.3376 0.2168 0.1088; 0.6624 0.2168 0.8912; 0.2179 0.0000 0.4359; 0.7821 0.0000 0.5641; 0.1086 0.0000 0.2173; 0.8914 0.0000 0.7827; 0.0000 0.0000 0.0000; 0.4311 0.7681 0.3259; 0.5689 0.7681 0.6741; 0.2712 0.7168 0.1088; 0.7288 0.7168 0.8912; 0.9311 0.7319 0.3259; 0.8948 0.2319 0.3259; 0.7712 0.7832 0.1088; 0.8376 0.2832 0.1088; 0.7179 0.5000 0.4359; 0.6086 0.5000 0.2173; 0.5000 0.5000 0.0000"}}, "run_times": ["a search with the learned potential PET-MAD, 3 runs (20 to 44 atoms): 127 to 276 s each on 16 vCPUs (AMD EPYC).", "PBEsol relaxation in VASP, 7 runs (44 atoms): 481 to 1,420 s each on 32 vCPUs (AMD EPYC, Intel Xeon).", "PBEsol forces on displaced atoms in VASP, 20 runs (44 atoms): 1,064 to 4,051 s each on 32 vCPUs (AMD EPYC, Intel Xeon).", "PBEsol relaxation in VASP (20 atoms): 2,521 s on 16 vCPUs (Intel Xeon).", "r²SCAN+rVV10 relaxation in VASP, 3 runs (44 atoms): 2,257 to 5,275 s each on 32 vCPUs (AMD EPYC).", "PBEsol permittivity and Born charges by perturbation theory in VASP, 3 runs (44 atoms): 4,897 to 7,466 s each on 32 vCPUs (AMD EPYC, Intel Xeon).", "r²SCAN+rVV10 forces on displaced atoms in VASP, 19 runs (44 atoms): 844 to 5,563 s each on 32 vCPUs (AMD EPYC, Intel Xeon).", "r²SCAN+rVV10 relaxation in VASP, 3 runs (20 atoms): 4,769 to 6,905 s each on 16 vCPUs (Intel Xeon).", "r²SCAN+rVV10 relaxation under constant forces in VASP, 2 runs (44 atoms): 1,548 to 2,999 s each on 32 vCPUs (Intel Xeon).", "r²SCAN+rVV10 levels on a fine mesh in VASP (44 atoms): 603 s on 32 vCPUs (AMD EPYC).", "PBEsol relaxation under constant forces in VASP (44 atoms): 834 s on 32 vCPUs (Intel Xeon).", "PBEsol levels on a fine mesh in VASP, 3 runs (44 atoms): 337 to 644 s each on 32 vCPUs (AMD EPYC, Intel Xeon).", "LDA relaxation in VASP, 5 runs (44 atoms): 873 to 1,419 s each on 32 vCPUs (AMD EPYC, Intel Xeon).", "LDA forces on displaced atoms in VASP, 6 runs (44 atoms): 1,037 to 2,112 s each on 32 vCPUs (AMD EPYC, Intel Xeon).", "LDA relaxation in VASP (20 atoms): 3,350 s on 16 vCPUs (AMD EPYC).", "LDA permittivity and Born charges by perturbation theory in VASP (44 atoms): 6,067 s on 32 vCPUs (Intel Xeon).", "LDA relaxation under constant forces in VASP (44 atoms): 785 s on 32 vCPUs (AMD EPYC).", "LDA levels on a fine mesh in VASP (44 atoms): 428 s on 32 vCPUs (Intel Xeon).", "HSE06 single point in VASP, 2 runs (44 atoms): 2,555 to 2,619 s each on 32 vCPUs (AMD EPYC).", "dielectric-dependent hybrid single point in VASP (44 atoms): 2,390 s on 32 vCPUs (AMD EPYC)."]}